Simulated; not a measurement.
{"formula": "Hf2Ag3", "space_group": "P4/nmm", "property": "relaxed structure and formation energy", "method": {"name": "r²SCAN", "program": "dft", "known_error": "On alloys and other crystals with few anions or none in our tests, it missed measured formation enthalpies by 0.05 eV per atom and volumes by 1.5% on average. Its competing phases and elements may have used any of our builds. Put on one zero, their energies agreed within 0.13 meV per atom in nine of ten, but about one magnetic run in fifty ended in another state."}, "notes": ["A learned potential took the relaxation's first steps, and DFT finished it. No distortion of lower symmetry was looked for, except any that an order of spins or orbitals brings, so the crystal may be unstable against one.", "The values with spin–orbit coupling rest on a further run, with no atom moved and the spins started along c. All the others leave it out.", "The hull is built from a list of measured and predicted phases of these elements, in the same method. Most of those were relaxed by a learned potential and then loosely by DFT, which in a few left the potential's cell as it was.", "In our tests the cohesive energies of 22 transition metals missed by 0.4 eV per atom on average, and a compound carries its elements' errors in proportion.", "The states at the Fermi level are averaged over about 0.1 eV.", "A label such as Hf1 counts that element's sites, in the structure's order.", "The formation energy is relative to hcp Hf and fcc Ag.", "Our list of phases has no other structure of this formula, so none was compared.", "r²SCAN can give a metal moments that are too large, or that the real one lacks, and can choose the wrong order."], "caution": "Some of these results are doubtful; see the notes after them.", "values": {"formation_energy_eV_per_atom": -0.045, "energy_above_hull_meV_per_atom": 42, "cohesive_energy_eV_per_atom": 4.31, "band_gap_eV": 0.0, "states_at_fermi_level_per_eV_per_atom": 0.25, "unenhanced_sommerfeld_coefficient_mJ_per_K2_per_mol_of_atoms": 0.59, "density_g_per_cm3": 12.04, "volume_Å3_per_atom": 18.77, "magnetic_order": "antiferromagnetic", "kind_of_order_is_decided_in_this_method": false, "net_moment_μB_per_formula_unit": 0.0, "formation_energy_with_spin_orbit_eV_per_atom": -0.047, "band_gap_with_spin_orbit_eV": 0.0, "states_at_fermi_level_with_spin_orbit_per_eV_per_atom": 0.25, "dimensions_of_bonding": 3, "is_polar": false, "nearest_neighbours_Å": {"Ag–Ag": 2.84, "Hf–Ag": 2.89}, "neighbours": {"Hf1": "6 Ag (4 at 2.93, 1 at 3.05 and 1 at 3.42 Å) and 8 Hf (4 at 3.07 and 4 at 3.48 Å)", "Hf2": "10 Ag (4 at 2.89, 4 at 2.91 and 2 at 2.99 Å) and 4 Hf at 3.48 Å", "Ag1": "5 Ag (4 at 2.86 and 1 at 3.09 Å) and 5 Hf (4 at 2.89 and 1 at 3.05 Å)", "Ag2": "5 Ag (4 at 2.84 and 1 at 3.09 Å) and 5 Hf (4 at 2.91 and 1 at 2.99 Å)", "Ag3": "4 Ag at 2.86 Å and 6 Hf (4 at 2.93, 1 at 2.99 and 1 at 3.42 Å)"}, "lowest_mixture_of_other_formulas": [{"formula": "HfAg", "space_group": "P4/nmm", "share_of_atoms": 0.8, "formation_energy_eV_per_atom": -0.11, "structure_is_from": "the Materials Project"}, {"formula": "Ag", "share_of_atoms": 0.2}], "energy_above_that_mixture_meV_per_atom": 42}, "structure": {"origin_choice": 2, "cell": {"a": 3.476, "c": 15.537}, "sites": [["Hf", "2c", 0.25, 0.25, 0.059], ["Hf", "2c", 0.25, 0.25, 0.6465], ["Ag", "2c", 0.25, 0.25, 0.2552], ["Ag", "2c", 0.25, 0.25, 0.4543], ["Ag", "2c", 0.25, 0.25, 0.8388]], "relaxed_in": "r²SCAN", "before_relaxation": {"source": "a guess, made by putting other elements into a structure that a learned potential had relaxed, and scaling its cell", "space_group": "P4/nmm", "origin_choice": 2, "cell": {"a": 3.502, "c": 15.566}, "sites": [["Hf", "2c", 0.25, 0.25, 0.0595], ["Hf", "2c", 0.25, 0.25, 0.6467], ["Ag", "2c", 0.25, 0.25, 0.254], ["Ag", "2c", 0.25, 0.25, 0.4541], ["Ag", "2c", 0.25, 0.25, 0.8394]]}}, "notes_on_the_results": {"notes": ["The magnetic order is undecided, since the lowest states are too close to rank with confidence."]}, "run_times": {"relaxation_and_ground_state": ["The learned potential PET-MAD, first guess at the structure, which DFT may not use (10 atoms): 10 s on 4 vCPUs (AMD EPYC).", "r²SCAN single point, 6 runs (10 atoms): from 10 s (50 k-points, spin-polarised) to 18 s (196 k-points, spin-polarised, light settings) on 4 vCPUs, summing to 80 s.", "r²SCAN single point, 7 runs (spin-polarised): from 15 s (20 atoms, 98 k-points, light settings) to 92 s (40 atoms, 64 k-points, light settings) on 16 vCPUs, summing to 5.0 min.", "r²SCAN relaxation (10 atoms, 256 k-points, spin-polarised, 5 steps): 27 s on 16 vCPUs (Intel Xeon).", "r²SCAN single point with band energies (20 atoms, 242 k-points, bands at 100 k-points, spin-polarised): 1.9 min on 16 vCPUs (Intel Xeon).", "r²SCAN single point with density of states (20 atoms, 81 k-points, 648-point k-mesh for the density of states, spin-polarised): 58 s on 16 vCPUs (Intel Xeon).", "r²SCAN+SOC single point with density of states (20 atoms, 81 k-points, 648-point k-mesh for the density of states): 3.3 min on 16 vCPUs (Intel Xeon).", "Together these used 3.2 vCPU-hours."]}}